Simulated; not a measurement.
{"formula": "Rb3CaMn2F9", "space_group": "P-3m1", "property": "Bader charges", "method": {"name": "r²SCAN+U (U = 1.7 eV on Mn), with Bader's analysis of the density", "program": "our DFT code", "known_error": "In our tests on over 100 crystals, our DFT code's and VASP's mean charges of an element differed by 0.01 e in the median, and by about 0.3 e at most, in perchlorates, where our DFT code's match a calculation with all the electrons."}, "notes": ["A Bader charge is not an oxidation state: in a salt it's usually smaller, and in an alloy it also counts how the atoms share the space.", "Our own script averages the atoms' charges, and gives any maximum of the density on a bond between two like atoms of a non-metal or metalloid to those atoms.", "The remaining notes are on the crystal's structure and ground state.", "In our tests on five chlorides and bromides, the gap in r²SCAN with a U was up to 1.5 eV too narrow. We have tested no fluoride, whose gap may be several eV too narrow.", "r²SCAN+U can choose the wrong magnetic order, or give one to a crystal that really has none."], "values": {"mean_charges_e": {"Rb": 0.9, "Ca": 1.66, "Mn": 1.64, "F": -0.85}, "mean_basin_volumes_Å3": {"Rb": 24.2, "Ca": 11.2, "Mn": 9.8, "F": 15.2}}, "structure": {"cell": {"a": 6.091, "c": 7.469}, "sites": [["Rb", "1a", 0, 0, 0], ["Rb", "2d", "1/3", "2/3", 0.3289], ["Ca", "1b", 0, 0, 0.5], ["Mn", "2d", "1/3", "2/3", 0.8385], ["F", "3e", 0.5, 0, 0], ["F", "6i", 0.1712, 0.8288, 0.6736]], "relaxed_in": "r²SCAN+U (U = 1.7 eV on Mn)", "starting_structure": "a calculated one from the Alexandria database"}, "ground_state": {"method": "r²SCAN+U", "program": "our DFT code", "energy_above_hull_meV_per_atom": 1, "magnetic_order": "antiferromagnetic"}, "run_times": {"this_property": ["Our DFT code, r²SCAN+U single point with Bader charges (15 atoms, 144 k-points, spin-polarised): 98 s on 4 vCPUs (Intel Xeon)."]}}